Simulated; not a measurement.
{"formula": "C14H10Br2Cu2N4", "space_group": "P2_1/c", "property": "relaxed structure and formation energy", "method": {"name": "r²SCAN+rVV10", "program": "dft", "known_error": "On molecular and organic crystals with hydrogen in our tests, none with a Hubbard U, it put 14 formation energies 0.1 eV per atom below their measured enthalpies, and made volumes 5% too small, on average. Its competing phases and elements may have used any of our builds. Put on one zero, their energies agreed within 0.13 meV per atom in nine of ten, but about one magnetic run in fifty ended in another state."}, "notes": ["The hull is built from a list of measured and predicted phases of these elements, in the same method. Most of those were relaxed by a learned potential and then loosely by DFT, which in a few left the potential's cell as it was.", "In our tests the cohesive energies of 22 transition metals missed by 0.4 eV per atom on average, and a compound carries its elements' errors in proportion.", "The formation energy leaves out zero-point energy, which matters with so much hydrogen.", "An organic compound can lie far above the hull and still keep, since its bonds change only over high barriers.", "The groups are judged by their atoms' distances, and leave out bonds to metals.", "A label such as C1 counts that element's sites, in the structure's order.", "The formation energy is relative to fcc Cu, graphite, N₂ molecules, H₂ molecules and solid Br₂.", "Our list of phases has no other structure of this formula, so none was compared.", "r²SCAN binds monovalent Cu in halides too weakly against divalent Cu and the metal, by 0.3 to 0.5 eV for each Cu atom in our tests against measurement. So it makes the real CuCl, CuBr and CuI unstable, and halides with less Cu too stable.", "r²SCAN+rVV10 puts Cu's and Ag's filled d levels too high, so such a compound's gap is typically 0.6 to 1.1 eV too narrow, and can close."], "values": {"formation_energy_eV_per_atom": 0.024, "energy_above_hull_meV_per_atom": 285, "cohesive_energy_eV_per_atom": 5.03, "band_gap_eV": 0.87, "gap_is_direct": false, "least_direct_gap_eV": 0.97, "density_g_per_cm3": 2.38, "volume_Å3_per_atom": 11.39, "magnetic_order": "none", "covalent_groups_of_non_metals_per_formula_unit": {"C14H10N4": 1}, "dimensions_of_bonding": 2, "is_polar": false, "nearest_neighbours_Å": {"C–H": 1.08, "C–N": 1.33, "C–C": 1.38, "Cu–N": 1.93, "Cu–Br": 2.41}, "neighbours": {"Cu": "2 N at 1.93 and 1.96 Å (121° apart) and 2 Br at 2.41 and 2.52 Å [CuN₂Br₂ tetrahedron, angles 99 to 121°]", "C1 and C2": "1 H at 1.08 Å, 1 N at 1.33 to 1.34 Å and 1 C at 1.38 to 1.40 Å (N–C–C 124°)", "C3, C6 and C7": "1 H at 1.08 to 1.09 Å and 2 C at 1.38 to 1.40 Å (C–C–C 118 to 121°)", "C4 and C5": "3 C at 1.40 to 1.46 Å", "N1 and N2": "1 C at 1.33 to 1.34 Å, 1 N at 1.35 Å (C–N–N 118 to 120°) and 1 Cu at 1.93 to 1.96 Å", "H1, H2, H3, H4 and H5": "1 C at 1.08 to 1.09 Å", "Br": "2 Cu at 2.41 and 2.52 Å (85° apart)"}, "shortest_distances_of_other_pairs_Å": {"Cu–C": 2.82, "Cu–Cu": 3.33}, "lowest_mixture_of_other_formulas": [{"formula": "C", "share_of_atoms": 0.406}, {"formula": "NH4Br", "space_group": "P-43m", "share_of_atoms": 0.375, "formation_energy_eV_per_atom": -0.6, "structure_is_from": "the Materials Project"}, {"formula": "C3H6N6", "space_group": "P2_1/c", "share_of_atoms": 0.156, "formation_energy_eV_per_atom": -0.23}, {"formula": "Cu", "share_of_atoms": 0.062}], "energy_above_that_mixture_meV_per_atom": 285}, "structure": {"cell": {"a": 7.016, "b": 17.847, "c": 6.548, "beta": 117.28}, "sites": [["Cu", "4e", 0.1579, 0.2337, 0.052], ["C", "4e", 0.0613, 0.5968, 0.6789], ["C", "4e", 0.1309, 0.6447, 0.0898], ["C", "4e", 0.1833, 0.5516, 0.8646], ["C", "4e", 0.2275, 0.577, 0.0834], ["C", "4e", 0.3666, 0.5379, 0.2961], ["C", "4e", 0.3892, 0.0401, 0.7979], ["C", "4e", 0.48, 0.5777, 0.5017], ["N", "4e", -0.022, 0.6627, 0.6962], ["N", "4e", 0.0087, 0.6851, 0.9054], ["H", "4e", 0.0272, 0.5816, 0.505], ["H", "4e", 0.1488, 0.6683, 0.2503], ["H", "4e", 0.2503, 0.4998, 0.8392], ["H", "4e", 0.302, 0.0723, 0.6421], ["H", "4e", 0.473, 0.6384, 0.5051], ["Br", "4e", 0.3941, 0.1902, 0.4345]], "relaxed_in": "r²SCAN+rVV10", "before_relaxation": {"source": "a measured one from the Crystallography Open Database", "space_group": "P2_1/c", "cell": {"a": 7.2, "b": 17.73, "c": 6.713, "beta": 115.67}, "sites": [["Cu", "4e", 0.1454, 0.2309, 0.0441], ["C", "4e", 0.0894, 0.5945, 0.7006], ["C", "4e", 0.1593, 0.6478, 0.0962], ["C", "4e", 0.2059, 0.5502, 0.8839], ["C", "4e", 0.2491, 0.5773, 0.0935], ["C", "4e", 0.3775, 0.5382, 0.3015], ["C", "4e", 0.3848, 0.0412, 0.8107], ["C", "4e", 0.4949, 0.5784, 0.4945], ["N", "4e", 0.0104, 0.6619, 0.7153], ["N", "4e", 0.0435, 0.6872, 0.9177], ["H", "4e", 0.0649, 0.5764, 0.5597], ["H", "4e", 0.1835, 0.6683, 0.2344], ["H", "4e", 0.2545, 0.5026, 0.866], ["H", "4e", 0.3069, 0.0693, 0.6826], ["H", "4e", 0.4922, 0.6314, 0.4919], ["Br", "4e", 0.3529, 0.1854, 0.4109]]}}, "measured": ["Measured at 213 K: a = 7.200 Å, b = 17.730 Å, c = 6.713 Å and β = 115.67° (Degtyarenko and Domasevitch, Acta Crystallographica C, 2014; COD 2019395). The relaxed volume is 5.7% smaller. In the measured cell, the relaxed fractional coordinates put every atom but H within 0.29 Å of its measured place, and every H within 0.37 Å. A measured place of H is often rough, above all where it was found with X-rays, which hardly see H and put it too near the atom that it is bonded to. One Cu atom's 2 nearest N in the measured crystal lie at a mean of 2.05 Å, and in the relaxed one the same atoms lie at a mean of 1.95 Å. Either the calculation or the measurement may be at fault, since published coordinates are often much less sure than the cell."], "notes_on_the_results": {"notes": ["DFT reaches this structure both by itself and after a learned potential has taken the relaxation's first steps. No distortion of lower symmetry was looked for, except any that an order of spins or orbitals brings, so the crystal may be unstable against one.", "Its volume ends 6% smaller than in the measured structure from which it began. The calculation leaves out thermal and zero-point expansion.", "Through its 2 N and 2 Br, Cu shares corners with 2 Cu (Cu–Br–Cu 85°). That count leaves out C.", "The strongest bonds, judged by their lengths, form layers, and the shortest contact between those is H–H at 2.64 Å. Between atoms other than H it is C–Br at 3.38 Å.", "No moments survive from a start with parallel spins.", "The band gap is indirect, from the zone-boundary point k = (0.5, 0, 0) to the zone-boundary point k = (0.5, 0.5, −0.5). The least direct gap lies at a point near k = (0.33, 0, −0.33). Here k is in the reciprocal axes of the conventional cell."]}, "run_times": {"relaxation_and_ground_state": ["The learned potential PET-MAD, first guess at the structure, which DFT may not use (64 atoms): 32 s on 4 vCPUs (AMD EPYC).", "r²SCAN+rVV10 single point, 4 runs (64 atoms): from 16 s (12 k-points, spin-polarised) to 32 s (80 k-points) on 16 vCPUs (AMD EPYC), summing to 96 s.", "r²SCAN+rVV10 relaxation, 3 runs (64 atoms): from 18 s (12 k-points, 11 steps) to 68 s (24 k-points, 14 steps) on 16 vCPUs (AMD EPYC), summing to 2.1 min.", "r²SCAN+rVV10 single point with band energies, 2 runs (64 atoms, 48 k-points): 27 s (bands at 28 k-points) and 48 s (bands at 80 k-points) on 16 vCPUs (AMD EPYC).", "Together these used 81 vCPU-minutes."]}}